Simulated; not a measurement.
{"formula": "TaFeB4", "space_group": "P6/mmm", "property": "magnetic ground state among collinear orders", "method": {"name": "r²SCAN", "program": "dft", "known_error": "On metals of V to Ni other than oxides and halides in our tests, it told rightly whether a magnet has a net moment or is an antiferromagnet in 82 of 96, made strong magnets' net moments 14% too large on average, and gave moments to 13 of 22 that have no magnetic order. Its competing phases and elements may have used any of our builds. Put on one zero, their energies agreed within 0.13 meV per atom in nine of ten, but about one magnetic run in fifty ended in another state."}, "notes": ["The moments are spins alone, and a site's is that within a sphere whose radius is about 0.4 of its atom's shortest bond.", "The values with spin–orbit coupling rest on a further run, with no atom moved and the spins started along c. All the others leave it out.", "r²SCAN puts the magnetic metals Cr, Fe and Co too low in energy beside many of their compounds, so one that has been made can seem unstable, most of all where that element is among its competing phases.", "Plain r²SCAN's moments in the antiferromagnetic metals that we tested were about right where the measured ones are large, but 1 to 2 μB too high where those are about 2 μB or less. Plain r²SCAN also gives moments, small or large, to many metals that have no magnetic order."], "caution": "Some of these results are doubtful; see the notes after them.", "structure": {"cell": {"a": 3.04, "c": 6.41}, "sites": [["Ta", "1a", 0, 0, 0], ["Fe", "1b", 0, 0, 0.5], ["B", "4h", "1/3", "2/3", 0.2613]], "relaxed_in": "r²SCAN", "starting_structure": "a calculated one from the Open Quantum Materials Database"}, "values": {"magnetic_order": "antiferromagnetic", "kind_of_order_is_decided_in_this_method": true, "net_moment_μB_per_formula_unit": 0.0, "site_moments_μB": {"Fe": [2.76, -2.76]}, "with_spin_orbit": {"sizes_of_spin_moments_μB": {"Fe": 2.76}}, "without_it_on_the_same_k_points": {"sizes_of_spin_moments_μB": {"Fe": 2.76}}, "list_of_orders": [{"order": "the ground state's order (spins opposed in 2/3 of the Fe–Fe pairs at 3.04 Å and all at 6.41 Å)", "energy_meV_per_magnetic_atom": -133}, {"order": "spins opposed in 2/3 of the Fe–Fe pairs at 3.04 Å and none at 6.41 Å", "energy_meV_per_magnetic_atom": -48}, {"order": "parallel spins", "energy_meV_per_magnetic_atom": 0}, {"order": "spins opposed in none of the Fe–Fe pairs at 3.04 Å and all at 6.41 Å", "energy_meV_per_magnetic_atom": 34}]}, "ground_state": {"method": "r²SCAN", "program": "dft", "energy_above_hull_meV_per_atom": 133}, "notes_on_the_results": {"notes": ["By their coarse meshes of k-points, the list's energies can be several meV off.", "Spins are opposed in 2/3 of the Fe–Fe pairs at 3.04 Å. The spins form alternating (101) layers, 2.4 Å apart.", "This is the lowest state found from 19 collinear starts. The list's distances and energies, per Fe, are from rougher runs with fewer k-points, on one structure close to the final one. With the two compared states relaxed and with the full k-points, this state lies 126 meV per Fe below parallel spins.", "In its magnetic order, a distortion strains the crystal by up to 0.2%, which is averaged out in the structure that is given."]}}